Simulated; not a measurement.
{"material": "amorphous Ge₉Se₈₃S₈", "family": "infrared chalcogenide glasses", "design": {"base": "Se", "second": "S", "second_percent": 8, "third": "Ge", "third_percent": 9, "fourth": null, "fourth_percent": 0}, "nominal_atomic_percent": {"Ge": 9.0, "S": 8.0, "Se": 83.0}, "method": "One cell of this glass, which learned potentials quenched from the melt and DFT then relaxed. One cell's values scatter about the glass's. The melts were cooled under a load, which was chosen to bring six trial glasses near their measured densities. So fast a quench leaves more disorder than a real glass has, and the composition may really crystallise or unmix. VASP then calculated the cells in r²SCAN+rVV10 at one k-point, without spin. A learned potential proposes how the ions follow a strain or a field, and directions in which it slides are pinned. That can leave one cell's modulus a fifth too high. The moduli are Voigt's averages, an upper bound. Neighbours are counted within 0.4 Å of the sum of their covalent radii but not across four-membered rings, and their means are over the atoms. The mean bond length averages each kind of bond's median. The formation energy is from the elements' crystals and molecules, with no correction. The electrons' responses are plain r²SCAN's. The spectrum is of independent electrons on a finer mesh, with the empty bands raised by HSE06's shift. Tauc's line is fitted where α is 100,000 to 400,000 per cm. The index is at 1550 nm, from that spectrum alone. The index leaves out the defects' absorption, below the Tauc gap or under 0.25 eV in r²SCAN. A nearly gapless cell's index can be a fifth from the others'.", "check_against_measurements": {"summary": "Against measurements on chalcogenide films and glasses, this method's mean error, and its root-mean-square error in a change, were: density 3% low and 4% (32 cases, and 1 with no value); Young's modulus 14% low and 20% (32 cases); index 7% high and 11% (18 cases); dielectric constant κ 4% high and 24% (8 cases, and 2 with no value); Tauc gap 22% low and 29% (27 cases). Over amorphous materials of all sorts, they were 1% high and 2% for 50 bond lengths, and 1% high and 13% for 53 coordination numbers. Between like materials the Tauc gap did no better than predicting no change. There were too few cases to judge dielectric constant κ. No formation energy or thermal conductivity was compared.", "properties": {"density": {"bar": "met", "least_change_taken_as_resolved": "10%"}, "Young's modulus": {"bar": "missed, with an error in a change of 20%, against a bar of 13% and 44% for predicting no change", "least_change_taken_as_resolved": "22%"}, "refractive index": {"bar": "missed, with an error in a change of 11%, against a bar of 3.5% and 22% for predicting no change", "least_change_taken_as_resolved": "13%"}, "mean bond length": {"bar": "missed, with an error in a change of 2.7% among films, against a bar of 2% and 22% for predicting no change", "least_change_taken_as_resolved": "4%"}, "mean coordination number": {"bar": "missed, with an error in a change of 13% (15% among films), against a bar of 10% and 69% for predicting no change", "least_change_taken_as_resolved": "17%"}}, "failed": {"Tauc gap, between like materials": "an error in a change of 29%, against a bar of 9% and 24% for predicting no change"}}, "atoms_in_the_cell": {"Ge": 9, "S": 8, "Se": 83}, "density_g_per_cm3": 4.034, "youngs_modulus_gpa": 11.246, "mean_coordination": 2.18, "mean_bond_length_angstrom": 2.345, "formation_energy_ev_per_atom": 0.01, "bulk_modulus_gpa": 10.466, "shear_modulus_gpa": 4.257, "failures": [], "structure_from_the_learned_potential": {"cubic_cell_side_angstrom": 14.524, "positions_angstrom": {"Ge": [[11.205, 8.146, 5.621], [10.89, 3.117, 0.496], [4.402, 5.009, 12.286], [13.907, 8.942, 3.9], [10.936, 1.009, 3.302], [1.071, 1.976, 0.123], [8.248, 7.75, 5.631], [1.068, 9.431, 1.051], [4.925, 9.181, 4.421]], "S": [[3.598, 6.069, 3.571], [0.981, 10.293, 3.142], [9.424, 3.801, 2.061], [4.25, 4.651, 10.087], [9.75, 7.649, 3.979], [5.819, 2.629, 2.77], [4.976, 2.733, 7.905], [12.681, 6.461, 5.8]], "Se": [[0.091, 14.369, 0.6], [6.121, 1.829, 6.323], [0.49, 3.118, 7.69], [5.527, 8.725, 10.686], [4.496, 12.319, 7.813], [10.908, 13.17, 7.403], [0.149, 7.429, 5.583], [8.568, 1.473, 8.833], [7.832, 13.465, 12.008], [10.638, 7.133, 12.329], [2.131, 2.645, 2.154], [12.824, 4.477, 0.829], [11.417, 0.842, 0.972], [12.766, 14.086, 12.215], [3.021, 8.534, 5.774], [7.618, 8.862, 0.077], [12.951, 7.763, 2.087], [10.74, 10.69, 1.47], [9.493, 11.798, 14.34], [2.599, 1.817, 12.792], [3.29, 9.552, 0.183], [3.624, 7.254, 0.23], [12.223, 10.187, 4.997], [5.363, 7.316, 2.964], [6.682, 5.649, 12.497], [9.668, 3.308, 13.006], [0.577, 7.123, 1.306], [9.58, 2.507, 6.988], [8.083, 13.82, 5.279], [4.286, 8.505, 8.782], [6.444, 5.816, 7.767], [7.626, 3.253, 10.244], [12.688, 0.6, 4.822], [2.68, 6.572, 12.671], [4.381, 3.079, 13.69], [13.195, 9.429, 8.567], [6.583, 0.808, 12.684], [4.668, 2.679, 4.558], [10.636, 3.335, 3.848], [7.402, 5.558, 5.671], [2.02, 9.497, 9.105], [6.661, 10.769, 10.231], [14.5, 12.439, 6.165], [5.306, 14.045, 9.337], [3.631, 6.245, 5.745], [4.29, 11.208, 3.38], [6.365, 11.682, 12.404], [11.395, 3.701, 7.747], [6.376, 11.687, 2.281], [2.779, 12.057, 11.65], [5.513, 0.58, 1.722], [0.241, 0.434, 11.281], [3.589, 13.525, 6.084], [11.679, 6.454, 10.336], [2.234, 13.632, 1.197], [14.089, 10.536, 14.091], [10.612, 12.059, 9.468], [9.283, 12.021, 6.155], [11.299, 2.809, 11.405], [14.253, 3.673, 13.694], [1.424, 14.162, 6.789], [6.774, 9.611, 5.842], [6.948, 5.164, 0.279], [2.484, 0.48, 3.084], [3.74, 1.152, 8.981], [12.8, 11.726, 1.121], [7.569, 9.724, 2.357], [12.828, 11.374, 9.833], [7.414, 0.797, 0.405], [9.01, 14.13, 3.145], [10.371, 10.832, 12.387], [13.646, 7.687, 10.089], [1.8, 9.92, 11.34], [1.507, 13.332, 10.146], [13.073, 2.033, 8.242], [0.689, 4.127, 9.879], [8.214, 5.239, 9.251], [9.705, 8.284, 7.435], [8.572, 6.854, 0.633], [9.215, 8.885, 11.67], [11.075, 0.52, 10.872], [2.347, 5.691, 9.569], [13.765, 13.146, 4.058]]}}, "structure_relaxed_by_dft": {"cubic_cell_side_angstrom": 14.538, "positions_angstrom": {"Ge": [[11.165, 8.178, 5.597], [10.879, 3.134, 0.538], [4.352, 5.015, 12.278], [13.896, 9.011, 3.915], [10.979, 1.047, 3.339], [1.104, 1.985, 0.141], [8.192, 7.729, 5.579], [1.107, 9.416, 1.111], [4.9, 9.382, 4.405]], "S": [[3.677, 6.19, 3.759], [0.967, 10.372, 3.172], [9.403, 3.826, 2.097], [4.176, 4.605, 10.087], [9.738, 7.595, 3.953], [5.976, 2.504, 2.688], [5.05, 2.702, 7.843], [12.679, 6.531, 5.792]], "Se": [[0.148, 14.374, 0.594], [6.165, 1.82, 6.247], [0.467, 2.932, 7.877], [5.491, 8.667, 10.687], [4.458, 12.214, 7.778], [10.777, 13.325, 7.48], [0.12, 7.533, 5.625], [8.574, 1.502, 8.922], [7.874, 13.41, 11.964], [10.487, 6.978, 12.238], [2.233, 2.602, 2.134], [12.815, 4.494, 0.849], [11.417, 0.858, 0.986], [12.73, 14.057, 12.333], [2.969, 8.836, 5.732], [7.629, 8.867, 14.524], [12.974, 7.797, 2.104], [10.82, 10.697, 1.469], [9.615, 11.736, 14.271], [2.638, 1.819, 12.823], [3.343, 9.482, 0.243], [3.614, 7.172, 0.252], [12.134, 10.242, 4.943], [5.373, 7.457, 3.03], [6.628, 5.709, 12.479], [9.657, 3.361, 13.062], [0.591, 7.113, 1.37], [9.509, 2.528, 7.058], [8.08, 13.76, 5.217], [4.269, 8.551, 8.767], [6.443, 5.851, 7.805], [7.658, 3.327, 10.291], [12.865, 0.776, 4.731], [2.593, 6.544, 12.704], [4.418, 3.095, 13.69], [13.133, 9.39, 8.554], [6.664, 0.765, 12.607], [4.762, 2.669, 4.419], [10.594, 3.349, 3.899], [7.316, 5.541, 5.669], [1.997, 9.478, 9.243], [6.59, 10.747, 10.286], [14.391, 12.451, 6.198], [5.263, 13.978, 9.323], [3.686, 6.571, 5.901], [4.341, 11.371, 3.227], [6.368, 11.651, 12.473], [11.406, 3.669, 7.754], [6.495, 11.781, 2.255], [2.869, 12.189, 11.617], [5.615, 0.469, 1.609], [0.152, 0.402, 11.352], [3.507, 13.433, 6.094], [11.645, 6.386, 10.278], [2.298, 13.597, 1.1], [14.177, 10.552, 14.145], [10.619, 12.143, 9.5], [9.209, 12.022, 6.243], [11.31, 2.806, 11.485], [14.278, 3.684, 13.751], [1.373, 14.092, 6.888], [6.791, 9.655, 5.811], [6.988, 5.137, 0.215], [2.664, 0.396, 2.988], [3.772, 1.109, 8.912], [12.866, 11.755, 1.142], [7.572, 9.733, 2.259], [12.839, 11.393, 9.76], [7.528, 0.816, 0.295], [9.155, 14.058, 3.15], [10.478, 10.713, 12.346], [13.583, 7.688, 10.118], [2.035, 9.951, 11.47], [1.396, 13.314, 10.192], [12.999, 1.967, 8.432], [0.628, 4.1, 9.988], [8.26, 5.276, 9.224], [9.626, 8.278, 7.408], [8.595, 6.86, 0.572], [9.216, 8.851, 11.582], [11.034, 0.518, 10.992], [2.277, 5.664, 9.596], [13.806, 13.241, 4.069]]}}, "run_times": ["melt and quench on a learned NEP in LAMMPS, and an anneal on PET-MAD-S 1.6, 6 runs (100 atoms): 1,056 to 1,418 s each on 4 vCPUs (AMD EPYC).", "r²SCAN+rVV10 relaxation in VASP, 6 runs (100 atoms): 509 to 3,985 s each on 16 vCPUs (AMD EPYC).", "r²SCAN response to a field in VASP, 4 runs (100 atoms): 1,487 to 2,286 s each on 16 vCPUs (AMD EPYC, Intel Xeon).", "r²SCAN+rVV10 force constants in VASP, 4 runs (100 atoms): 617 to 950 s each on 16 vCPUs (AMD EPYC, Intel Xeon).", "r²SCAN+rVV10 elastic constants in VASP, 6 runs (100 atoms): 928 to 2,068 s each on 16 vCPUs (AMD EPYC, Intel Xeon).", "HSE06 levels in VASP, 4 runs (100 atoms): 183 to 237 s each on 16 vCPUs (Intel Xeon).", "r²SCAN optical spectrum in VASP, 4 runs (100 atoms): 468 to 671 s each on 16 vCPUs (AMD EPYC, Intel Xeon)."]}